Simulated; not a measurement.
{"formula": "BaY4Si5O17", "space_group": "P2_1/m", "property": "relaxed structure and formation energy", "method": {"name": "r²SCAN", "program": "dft", "known_error": "On oxides and halides in our tests, it missed measured formation enthalpies by 0.07 eV per atom and volumes by 1% on average. Its competing phases and elements may have used one too. Put on one zero, their energies agreed within 0.13 meV per atom in nine of ten, but about one magnetic run in fifty ended in another state."}, "notes": ["A learned potential took the relaxation's first steps, and DFT finished it. No distortion of lower symmetry was looked for, except any that an order of spins or orbitals brings, so the crystal may be unstable against one.", "The hull is built from a list of measured and predicted phases of these elements, in the same method. Most of those were relaxed by a learned potential and then loosely by DFT, which in a few left the potential's cell as it was.", "In our tests the cohesive energies of 22 transition metals missed by 0.4 eV per atom on average, and a compound carries its elements' errors in proportion.", "A label such as Y1 counts that element's sites, in the structure's order.", "The formation energy is relative to bcc Ba, hcp Y (ferromagnetic in r²SCAN, unlike the real metal; the moments lower that metal by about 40 meV per Y atom), diamond Si and O₂ molecules.", "Our list of phases has no other structure of this formula, so none was compared.", "The gap in r²SCAN is typically 20 to 30% too narrow, by our tests."], "structure": {"cell": {"a": 5.542, "b": 19.794, "c": 6.881, "beta": 106.65}, "sites": [["Ba", "2e", 0.2433, 0.25, 0.3107], ["Y", "4f", 0.3011, 0.0389, 0.6182], ["Y", "4f", 0.3523, 0.6584, 0.0185], ["Si", "2e", 0.0644, 0.25, 0.7807], ["Si", "4f", 0.1968, 0.0608, 0.0956], ["Si", "4f", 0.2284, 0.6358, 0.4927], ["O", "2a", 0, 0, 0], ["O", "2e", 0.3559, 0.25, 0.9186], ["O", "2e", 0.8665, 0.25, 0.9142], ["O", "4f", 0.0184, 0.1837, 0.6304], ["O", "4f", 0.0437, 0.1284, 0.1151], ["O", "4f", 0.1031, 0.5635, 0.5188], ["O", "4f", 0.3624, 0.6735, 0.703], ["O", "4f", 0.3696, 0.0732, 0.9412], ["O", "4f", 0.3741, 0.0342, 0.3131], ["O", "4f", 0.4194, 0.6295, 0.3516]], "relaxed_in": "r²SCAN", "before_relaxation": {"source": "a calculated one from the Materials Project", "space_group": "P2_1/m", "cell": {"a": 5.595, "b": 20.03, "c": 6.949, "beta": 106.68}, "sites": [["Ba", "2e", 0.2442, 0.25, 0.3096], ["Y", "4f", 0.3018, 0.0388, 0.6175], ["Y", "4f", 0.3523, 0.6582, 0.0182], ["Si", "2e", 0.0634, 0.25, 0.781], ["Si", "4f", 0.1962, 0.0607, 0.0948], ["Si", "4f", 0.2287, 0.6357, 0.492], ["O", "2a", 0, 0, 0], ["O", "2e", 0.3559, 0.25, 0.9177], ["O", "2e", 0.8671, 0.25, 0.9164], ["O", "4f", 0.017, 0.1839, 0.6306], ["O", "4f", 0.0419, 0.1278, 0.1149], ["O", "4f", 0.102, 0.5636, 0.5167], ["O", "4f", 0.3619, 0.6733, 0.7029], ["O", "4f", 0.3687, 0.0733, 0.9402], ["O", "4f", 0.3745, 0.0342, 0.3125], ["O", "4f", 0.4204, 0.6295, 0.3515]]}}, "values": {"formation_energy_eV_per_atom": -3.467, "energy_above_hull_meV_per_atom": 0, "cohesive_energy_eV_per_atom": 6.81, "band_gap_eV": 5.57, "gap_is_direct": false, "least_direct_gap_eV": 5.59, "density_g_per_cm3": 4.16, "volume_Å3_per_atom": 13.39, "magnetic_order": "none", "dimensions_of_bonding": 3, "is_polar": false, "nearest_neighbours_Å": {"Si–O": 1.61, "Y–O": 2.2, "Ba–O": 2.68}, "neighbours": {"Ba": "10 O at 2.68 to 3.48 Å and 1 Si at 3.49 Å [2 more O at 3.66 Å]", "Y1 and Y2": "6 O at 2.20 to 2.39 Å", "Si1, Si2 and Si3": "4 O at 1.61 to 1.68 Å [SiO₄ tetrahedron, angles 104 to 114°]", "O1": "2 Si at 1.63 Å (180° apart)", "O2 and O3": "1 Si at 1.62 Å, 2 Y at 2.30 to 2.39 Å and 1 Ba at 2.92 to 2.94 Å", "O4": "2 Si at 1.65 and 1.68 Å (136° apart) and 1 Ba at 3.11 Å", "O5 and O7": "1 Si at 1.61 Å, 1 Y at 2.20 to 2.21 Å and 1 Ba at 2.68 to 2.82 Å", "O6, O8 and O9": "1 Si at 1.62 to 1.64 Å and 2 Y at 2.22 to 2.31 Å", "O10": "1 Si at 1.63 Å, 2 Y at 2.29 and 2.34 Å and 1 Ba at 3.48 Å"}, "shortest_distances_of_other_pairs_Å": {"Si–Si": 3.09, "Y–Si": 3.4, "Y–Y": 3.45, "Ba–Y": 3.88}, "lowest_mixture_of_other_formulas": [{"formula": "BaY2Si3O10", "space_group": "P2_1/m", "share_of_atoms": 0.593, "formation_energy_eV_per_atom": -3.441, "structure_is_from": "the Materials Project"}, {"formula": "Y2Si2O7", "space_group": "C2/m", "share_of_atoms": 0.407, "formation_energy_eV_per_atom": -3.505, "structure_is_from": "the Materials Project"}], "energy_above_that_mixture_meV_per_atom": 0}, "notes_on_the_results": {"notes": ["Through its 10 O, Ba shares edges with 4 Y and 4 Si, and corners with 4 Y and 4 Si. Through its 6 O, Y1 shares edges with 3 Y, and corners with 1 Ba and 6 Si. Through its 6 O, Y2 shares edges with 2 Ba and 2 Y, and corners with 1 Ba and 6 Si. Through its 4 O, Si1 shares edges with 2 Ba, and corners with 4 Y and 2 Si (Si–O–Si 136°). Through its 4 O, Si2 shares corners with 1 Ba, 5 Y and 1 Si (Si–O–Si 180°). Through its 4 O, Si3 shares an edge with 1 Ba, and corners with 1 Ba, 5 Y and 1 Si (Si–O–Si 136°).", "The relaxed crystal is itself among the listed phases, one from the Materials Project, and the Materials Project or the COD lists a sample in its space group.", "No moments survive from a start with parallel spins.", "The band gap is indirect, from the zone-boundary point k = (0, 0, 0.5) to Γ. The least direct gap lies at Γ. Here k is in the reciprocal axes of the conventional cell."]}, "run_times": {"relaxation_and_ground_state": ["The learned potential PET-MAD, first guess at the structure, which DFT may not use (54 atoms): 13 s on 4 vCPUs (AMD EPYC).", "r²SCAN single point, 2 runs (54 atoms): 19 s (12 k-points, spin-polarised) and 33 s (60 k-points) on 16 vCPUs (AMD EPYC).", "r²SCAN relaxation (54 atoms, 12 k-points, 5 steps): 17 s on 16 vCPUs (AMD EPYC).", "r²SCAN single point with band energies, 2 runs (54 atoms, 12 k-points): 21 s (bands at 27 k-points) and 35 s (bands at 52 k-points) on 16 vCPUs (AMD EPYC).", "Together these used 34 vCPU-minutes."]}}